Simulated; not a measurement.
{"formula": "Ni5Sb(PO4)6", "space_group": "R3", "property": "orbital make-up of the electronic states", "method": {"name": "r²SCAN+U (U = 2.4 eV on Ni), with Löwdin's projections of the states", "program": "our DFT code", "known_error": "In our tests on eleven compounds of Cr to Ni, VASP's U, which acts on other orbitals than our DFT code's, gave the d states 1 to 9 points more of the valence edge, in one made the lowest empty state another band's, and moved the d states' centre up by up to 0.4 eV and the anion's p down by up to 0.6 in the five where those were compared, while another choice of orbitals often changes a share by 10 to 60% of itself."}, "notes": ["Our DFT code projects the states on free atoms' orbitals, made orthogonal by Löwdin's method, and our own script averages over energy, so counts and shares are approximate.", "A shell's centre is the mean energy of the middle 80% of its filled states, over all its element's atoms, and its marks are the means around their 10% and 90% points. Its count includes its share of the bonds, so a formally empty shell has one too.", "What a shell has below the lowest energy that is counted, as in the 2s bands of N, O and F, is left out, so its count can be short.", "Energies are from the valence-band top, and states are counted down to −12 eV, or −17 for Sb 5s. A shell may have gaps between its marks, so its centre is a mean and needn't be a level. Weight in a distant band can pull a mark far out, and the centre too.", "The U lowers the filled states of the shell that it acts on and raises the empty ones, so these figures depend on its size.", "The shares of the highest filled and the lowest empty state are means over any states that are degenerate with them. Those within 0.3 eV can differ, since a flatter band nearby can outweigh that state.", "The rest of the states lies in shells that aren't named, such as most elements' outer s, or in no orbital, as between the atoms. Most metals' empty p shells aren't projected on, so their neighbours' counts and shares take in part of that weight.", "These states are calculated without spin–orbit coupling, which would split Sb 5p.", "The remaining notes are on the crystal's structure and ground state.", "In our tests on oxides of divalent Mn or Ni, the gap in r²SCAN with a U was mostly too narrow, by up to 1.8 eV.", "r²SCAN+U can choose the wrong magnetic order, or give one to a crystal that really has none."], "caution": "The crystal's structure or ground state is in some doubt; see the notes after the results.", "values": {"filled_shells": {"Ni 3d": {"electrons_per_atom": 8.1, "centre_eV": -2.6, "lower_mark_eV": -5.4, "upper_mark_eV": -0.8}, "Sb 5s": {"electrons_per_atom": 0.7, "centre_eV": -10.46, "lower_mark_eV": -11.3, "upper_mark_eV": -4.6}, "Sb 5p": {"electrons_per_atom": 1.1, "centre_eV": -7.22, "lower_mark_eV": -9.3, "upper_mark_eV": -3.3}, "P 3p": {"electrons_per_atom": 1.0, "centre_eV": -5.25, "lower_mark_eV": -7.5, "upper_mark_eV": -2.1}, "O 2p": {"electrons_per_atom": 5.0, "centre_eV": -3.16, "lower_mark_eV": -7.1, "upper_mark_eV": -0.6}}, "shares_within_0.3_eV_of_the_valence_band_top_percent": {"O 2p": 75, "Ni 3d": 22, "P 3p": 1, "the rest": 2}, "shares_within_0.3_eV_of_the_conduction_band_bottom_percent": {"O 2p": 84, "Ni 3d": 13, "P 3p": 1, "the rest": 2}, "shares_of_the_highest_filled_state_percent": {"O 2p": 72, "Ni 3d": 25, "P 3p": 1, "the rest": 2}, "shares_of_the_lowest_empty_state_percent": {"O 2p": 88, "Ni 3d": 9, "the rest": 3}}, "structure": {"cell": {"a": 8.526, "c": 20.448}, "sites": [["Ni", "3a", 0, 0, 0], ["Ni", "3a", 0, 0, 0.1352], ["Ni", "3a", 0, 0, 0.3568], ["Ni", "3a", 0, 0, 0.4964], ["Ni", "3a", 0, 0, 0.6374], ["Sb", "3a", 0, 0, 0.8542], ["P", "9b", 0.0069, 0.7067, 0.2442], ["P", "9b", 0.0373, 0.3659, 0.4115], ["O", "9b", 0.0054, 0.8297, 0.5696], ["O", "9b", 0.0255, 0.8427, 0.921], ["O", "9b", 0.0173, 0.8097, 0.3062], ["O", "9b", 0.1354, 0.4701, 0.4752], ["O", "9b", 0.1388, 0.6716, 0.8511], ["O", "9b", 0.1655, 0.4482, 0.3535], ["O", "9b", 0.1614, 0.4876, 0.091], ["O", "9b", 0.1779, 0.4673, 0.733]], "relaxed_in": "r²SCAN+U (U = 2.4 eV on Ni)", "starting_structure": "a calculated one from the Alexandria database"}, "ground_state": {"method": "r²SCAN+U", "program": "our DFT code", "energy_above_hull_meV_per_atom": 115, "magnetic_order": "antiferromagnetic", "kind_of_order_is_decided_in_this_method": false}, "notes_on_the_results": {"notes": ["The remaining notes are on the crystal's structure and ground state.", "The magnetic order is undecided, since the lowest states are too close to rank with confidence.", "The electrons with a U may settle in several states, and this is the lowest that a search found in this cell.", "The ground state's band edges weren't searched for again with spin–orbit coupling, so its gap with that may be too wide."]}, "run_times": {"this_property": ["Our DFT code, r²SCAN+U single point with density of states (72 atoms, 4×4×4 k-mesh, 8×8×8 k-mesh for the density of states, spin-polarised): 17 min on 16 vCPUs (AMD EPYC)."]}}